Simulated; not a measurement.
{"formula": "Na2Te2O7", "space_group": "Imma", "property": "large polarons", "method": {"name": "r²SCAN, by Fröhlich's model and Feynman's solution of it, from the band masses, the Born charges and the vibrations at Γ", "program": "dft", "known_error": "In our tests on six simple semiconductors and halides, the electrons' coupling lay within 20% of the value that follows from measurements in five (listed by Devreese, arXiv:cond-mat/0004497) and was half of it in CuCl (whose measured phonon we took from memory), and holes, edges of d or f bands and compounds of Pb, Bi or Po weren't tested."}, "notes": ["Spin–orbit coupling is left out. Where an edge is made of the levels of Te, other than s levels, it can change that carrier's mass severalfold, and the other values change with the mass.", "Masses are in electron masses, at the polar phonons' energy from each band edge, and α is the Fröhlich coupling. The model leaves out short-range forces, which can trap a carrier whatever its α.", "Here k is in the reciprocal vectors of the cell that is given.", "The remaining notes are on the crystal's structure and ground state.", "The gap in r²SCAN is typically 20 to 30% too narrow, by our tests."], "caution": "Some of these results are doubtful; see the notes after them.", "structure": {"cell": {"a": 7.251, "b": 10.124, "c": 7.46}, "sites": [["Na", "4a", 0, 0, 0], ["Na", "4c", 0.25, 0.25, 0.25], ["Te", "4b", 0, 0, 0.5], ["Te", "4d", 0.25, 0.25, 0.75], ["O", "4e", 0, 0.25, 0.8406], ["O", "8h", 0, 0.0815, 0.2816], ["O", "16j", 0.2069, 0.1208, 0.5689]], "relaxed_in": "r²SCAN", "starting_structure": "a calculated one from the Materials Project"}, "values": {"electron_frohlich_coupling": 2.01, "electron_polaron_binding_meV": 130, "electron_polaron_mass_m_e": 0.66, "hole_frohlich_coupling": null, "hole_polaron_binding_meV": null, "hole_polaron_mass_m_e": null, "mean_longitudinal_polar_phonon_meV": 63}, "ground_state": {"method": "r²SCAN", "program": "dft", "energy_above_hull_meV_per_atom": 0, "magnetic_order": "none"}, "notes_on_the_results": {"notes": ["ε∞ is 3.52 and ε₀ is 11.8, and 1/ε∞ − 1/ε₀, as a mean over directions, is 0.199. The longitudinal polar modes that screen most lie between 33 and 103 meV. One mean stands for them only roughly.", "Electrons, at Γ: the conductivity mass is 0.45, and α uses ⟨√m⟩² = 0.45. Summed over the polar modes, α is 2.01, and with a mean phonon of 63 meV the length √(ħ/2mω) is 11.6 Å. The polaron is bound by 130 meV, and its mass is 0.66.", "Holes, at the zone-boundary point k = (0.5, 0, 0.5): the conductivity mass is 4.2, and α uses ⟨√m⟩² = 5.4. Summed over the polar modes, α is 6.90, and with a mean phonon of 64 meV the length √(ħ/2mω) is 3.3 Å. The polaron is bound by 508 meV, and its mass is 540. With the band's anisotropy, the coupling is taken to add to the polaron's mass as α = 10.28 would in a round band. By direction and band, the masses run from about 2.2 to 52 or more, so one mass stands for them only roughly. The polaron's binding and mass are unsure, since so strongly coupled a carrier may well trap itself and hop, which a large polaron's model doesn't describe. None of these numbers for the holes counts as a value, since in r²SCAN another valley at a point near k = (0, 0, 0.23), or a flat stretch of the band, lies within 0.05 eV of their edge, and the model leaves that out."]}, "run_times": {"this_property": ["r²SCAN DFPT Γ-point phonons, permittivity and Born charges with their ground state (22 atoms, 72 k-points, further k-points of its own for the field's response): 95 s on 16 vCPUs (AMD EPYC).", "r²SCAN single point with band energies, 2 runs (22 atoms, 45 k-points): 10 s (bands at 56 k-points) and 14 s (bands at 105 k-points) on 16 vCPUs (AMD EPYC).", "r²SCAN single point with band energies, 2 runs (22 atoms, 45 k-points, bands at 7 k-points): 13 to 15 s each on 4 vCPUs (AMD EPYC).", "Together these used 34 vCPU-minutes."]}}